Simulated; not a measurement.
{"fragment": "CH3C(CH)(CH2)NH2", "formula": "C4H8N", "face": "β-Mo₂N(001)", "about": "Part of a network of reactions for the thermal atomic layer deposition of Mo2N on itself. The slab was cut from the crystal at rev-vdW-DF2's lattice (a = 4.244, c = 7.987 Å), and is 10.3 Å thick, with its lowest 67% of atoms held and Mo and N outermost. In rev-vdW-DF2 it had the lowest surface energy of 12 endings with the film's own formula, of 8 low-index faces that aren't polar, each in its smallest cell. In rev-vdW-DF2's tests of this slab with Cl, CO and an adatom, a finer k-mesh than the energies' moved an energy of adsorption by up to 0.03 eV (1.3%), a wider cell (where the site was the same) by 0.01 eV (0.4%), and more held layers by 0.01 eV (0.6%), where the percentages are of those energies' mean size. In rev-vdW-DF2 3.5% of the bulk crystal's phonon modes are imaginary, down to 125i cm⁻¹, so it may distort, though this slab didn't. By that functional's static energies this ending would take up more N wherever the film is stable, so a lone fragment here binds to a face that would probably be partly covered. Vibrations are taken on a rigid slab, so by the reduced mass the stretch of a bond to one of its N, other than H's, can be a quarter or more too low. The film is taken to be this form of the crystal, though it may grow in another, or be amorphous.", "method": "Plane-wave PAW DFT. rev-vdW-DF2 made the structures and vibrations, from starts that learned potentials proposed, and r²SCAN+rVV10, optB88-vdW and RPBE are single points on those structures. optB88-vdW is close kin to rev-vdW-DF2, so their agreement shows little, and RPBE has no dispersion, so it binds large fragments too weakly. A star marks what is adsorbed. Each fragment is alone in its cell on a clean face, where a film that grows is crowded and rough. Energies are electronic, with no zero-point energy unless they say so. The slab is Mo72N36, with its lowest 72 atoms held, in a cell of 1.08 nm² by 27.5 Å, with a dipole correction. Its k-mesh is 2×2 shifted for structures and 3×3 shifted for energies, which are extrapolated from a Gaussian smearing of 0.2 eV. Each energy had a search for lower electronic states. rev-vdW-DF2's also tested for a magnet, and the other methods have spin only where it found one. Free molecules and solids were relaxed in rev-vdW-DF2 too, in cells and meshes of their own, and each method has one cutoff for them and the slab. Atoms count as bonded within 1.22 times the sum of their covalent radii plus 0.1 Å, and hollows of different stacking aren't told apart. Wavenumbers are with the slab held still, so by the reduced mass the stretch of a bond to one of its atoms is too low, by up to about half where that atom is much the lighter.", "search": "The learned potential PET-MAD relaxed 112 starts, which were made by docking it at random sites. It then tried 96 changes to the lowest. Another learned potential relaxed 144 more starts. DFT relaxed 3 of the proposed structures.", "known_errors": ["Against 9 binding energies of H, O and small molecules on Ru, Rh and Ir, derived from measurements, the mean absolute error was 0.33 eV (29% of the mean size) in rev-vdW-DF2, 0.49 (43%) in r²SCAN+rVV10, 0.33 (29%) in optB88-vdW and 0.29 (25%) in RPBE. In rev-vdW-DF2, all of them were too strong. RPBE's error is mostly that of NH₃ and two alkanes, which it binds too weakly or not at all. In rev-vdW-DF2, 7 differences between them of over 0.2 eV (0.61 on average) were 25% off, and 100% had the right sign. So rev-vdW-DF2 missed our pass mark (0.2 eV and 25%, with differences under 50% off and 85% right in sign). Trends between faces are barely tested. No measured case had a halogen, a precursor or a large ligand, or was on Mo or a compound.", "A random 75 early fragments were searched again, about three times as hard and from another seed. In rev-vdW-DF2 that found a state over 0.1 eV lower (3% of a mean formation energy) in 6 of them, by at most 0.8 eV. The larger ones among them had had about 50 to 65 starts on PET-MAD, where later ones have 112."], "first_starts_that_became_something_else_on_PET-MAD": {"cyclo[C(CH3)(NH2)CH2CH]*": 14, "CH3C(C)(CH2)NH2* + H*": 2, "CH3C(CH)CH2* + NH2*": 2, "CH3C(CH2)CHNH2*": 1, "others": 2}, "formation_energy_eV": {"reaction": "4 CH4(g) + NH3(g) → CH3C(CH)(CH2)NH2* + 5.5 H2(g)", "rev-vdW-DF2": 1.87, "r²SCAN+rVV10": 2.14, "optB88-vdW": 1.86, "RPBE": 3.99, "range": "2.13 eV, 86% of their mean size (0.28 eV without RPBE)", "signs": "agree"}, "in_rev-vdW-DF2": {"bonded": "C to 2 Mo; C to 1 Mo; N to 1 Mo", "bonds_to_the_slab_Å": {"C1–Mo(s)": [2.16, 2.2], "C4–Mo(s)": [2.2], "N11–Mo(s)": [2.2]}, "own_bonds_Å": {"C1–C3": 1.53, "C3–C4": 1.54, "C3–C7": 1.54, "C3–N11": 1.52}, "bader_charge_e": -0.95, "bader_charges_e": {"C1": -0.62, "C3": 0.3, "C4": -0.27, "C7": 0.01, "N11": -1.01}, "work_function_eV": {"clean": 4.15, "with_it": 3.77}, "d_band_centre_of_the_bonded_atoms_when_clean_eV": -0.3, "largest_move_of_a_slab_atom_Å": 0.16, "wavenumbers_cm-1": "142 157 193 227 262 291 324 394 406 506 520 538 586 657 692 759 876 933 979 994 1027 1061 1110 1162 1193 1244 1345 1387 1429 1440 1546 2845 2885 2920 2972 2983 3015 3308 3384", "poses_and_their_eV_above_it_on_the_structures_mesh": [["C to 2 Mo; C to 1 Mo; N to 1 Mo", 0.0], ["C to 2 Mo; C to 1 Mo; N to 1 Mo", 0.05]], "structure_Å": "C1 0.00 0.00 1.34; H2 -0.92 0.04 1.96; C3 1.26 0.06 2.21; C4 2.16 1.26 1.87; H5 3.14 1.16 2.37; H6 1.67 2.17 2.27; C7 0.89 0.05 3.70; H8 0.29 0.94 3.94; H9 0.28 -0.84 3.95; H10 1.79 0.06 4.33; N11 2.09 -1.19 1.93; H12 2.98 -1.12 2.45; H13 1.59 -2.01 2.29; Mo(s) -0.57 -1.35 -0.24; Mo(s) -0.56 1.47 -0.20; Mo(s) 2.37 1.53 -0.30; Mo(s) 2.39 -1.48 -0.23"}, "run_times": ["a search for a fragment's poses with the learned potential PET-MAD (121 atoms): 797 s on 16 vCPUs (AMD EPYC).", "relaxations with a learned potential, and not DFT (121 atoms): 26 s on one shared H100.", "rev-vdW-DF2 relaxation of a slab, 4 runs (108 to 121 atoms): 56 to 340 s each on 16 vCPUs (AMD EPYC, Intel Xeon).", "rev-vdW-DF2 single point on a slab, with a search for lower electronic states, 3 runs (108 to 121 atoms): 31 to 1,487 s each on 16 vCPUs (AMD EPYC, Intel Xeon).", "r²SCAN+rVV10 single point on a slab, with a search for lower electronic states, 2 runs (108 to 121 atoms): 227 to 289 s each on 16 vCPUs (AMD EPYC).", "optB88-vdW single point on a slab, with a search for lower electronic states, 2 runs (108 to 121 atoms): 87 to 95 s each on 16 vCPUs (AMD EPYC, Intel Xeon).", "RPBE single point on a slab, with a search for lower electronic states, 2 runs (108 to 121 atoms): 83 to 122 s each on 16 vCPUs (Intel Xeon).", "rev-vdW-DF2 force constants of an adsorbate by finite differences in the DFT code, 3 runs (121 atoms): 456 to 680 s each on 16 vCPUs (AMD EPYC)."]}